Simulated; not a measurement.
{"formula": "CaBe2N2", "space_group": "I4/mcm", "property": "orbital make-up of the electronic states", "method": {"name": "r²SCAN, with Löwdin's projections of the states", "program": "our DFT code", "known_error": "In our tests on 61 crystals, our DFT code and VASP agreed within 0.05 eV on a centre and 1 point on a share nine times in ten, but another choice of orbitals often changes a share by 10 to 60% of itself, and typically moves a centre by 0.1 eV, or by 0.3 for an early metal's d and 0.7 for a metal's p."}, "notes": ["Our DFT code projects the states on free atoms' orbitals, made orthogonal by Löwdin's method, and our own script averages over energy, so counts and shares are approximate.", "A shell's centre is the mean energy of the middle 80% of its filled states, over all its element's atoms, and its marks are the means around their 10% and 90% points. Its count includes its share of the bonds, so a formally empty shell has one too.", "What a shell has below the lowest energy that is counted, as in the 2s bands of N, O and F, is left out, so its count can be short.", "Energies are from the valence-band top, and states are counted down to −12 eV. A shell may have gaps between its marks, so its centre is a mean and needn't be a level. Weight in a distant band can pull a mark far out, and the centre too.", "The shares of the highest filled and the lowest empty state are means over any states that are degenerate with them. Those within 0.3 eV can differ, since a flatter band nearby can outweigh that state.", "The empty d shell of Ca is projected on for the shares, and not for the counts.", "The d shell of Ca is wide enough to take in part of the neighbours' states, so its weight in the filled states can be too high.", "The remaining notes are on the crystal's structure and ground state.", "The gap in r²SCAN is typically 20 to 30% too narrow, by our tests."], "caution": "Some of these results are doubtful; see the notes after them.", "structure": {"cell": {"a": 5.534, "c": 6.843}, "sites": [["Ca", "4a", 0, 0, 0.25], ["Be", "8h", 0.1259, 0.6259, 0], ["N", "8h", 0.3305, 0.8305, 0]], "relaxed_in": "r²SCAN", "starting_structure": "a measured one from the Crystallography Open Database"}, "values": {"filled_shells": {"N 2p": {"electrons_per_atom": 4.5, "centre_eV": -2.17, "lower_mark_eV": -4.8, "upper_mark_eV": -0.5}}, "shares_within_0.3_eV_of_the_valence_band_top_percent": {"N 2p": 87, "Ca 3d": 4, "the rest": 9}, "shares_within_0.3_eV_of_the_conduction_band_bottom_percent": {"Ca 3d": 52, "N 2p": 5, "the rest": 42}, "shares_of_the_highest_filled_state_percent": {"N 2p": 86, "Ca 3d": 2, "the rest": 11}, "shares_of_the_lowest_empty_state_percent": {"Ca 3d": 52, "N 2p": 4, "the rest": 44}}, "ground_state": {"method": "r²SCAN", "program": "our DFT code", "energy_above_hull_meV_per_atom": 0, "magnetic_order": "none"}, "notes_on_the_results": {"notes": ["The rest of the states lies in shells that aren't named, such as most elements' outer s, or in no orbital, as between the atoms. At the conduction-band bottom it is so large that the named shells are a poor description. Most metals' empty p shells aren't projected on, so their neighbours' counts and shares take in part of that weight."]}, "run_times": {"this_property": ["Our DFT code, r²SCAN single point with density of states, 2 runs (10 atoms, 7×7×7 k-mesh, 14×14×14 k-mesh for the density of states): 7 s each on 16 vCPUs (AMD EPYC).", "Of these, the runs added for the analysis of the shells (methods run: r²SCAN) used 1.9 vCPU-minutes.", "Of these, the runs added for the analysis of the band edges (methods run: r²SCAN) used 1.9 vCPU-minutes.", "A calculation may also rest on runs that weren't added for it."]}}